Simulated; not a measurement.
{"formula": "Na2TbYSe4", "space_group": "P2/m", "property": "refractive index and optical absorption", "method": {"name": "r²SCAN+rVV10 by independent particles, moved to HSE06's gap, without excitons, local fields, phonons or spin–orbit coupling", "program": "our DFT code", "known_error": "We have no test with 4f electrons held in the core, and in our tests on 54 other crystals with direct gaps over 1.2 eV, it missed the refractive index measured below the gap by 3% on average."}, "notes": ["The 4f electrons of Tb are held in the core, so every transition from or to them is missing, and the real crystal can absorb light below these onsets.", "The onsets share the error of HSE06's gap. In our tests on six semiconductors with 4f electrons in the core, HSE06's gap was narrower than the measured one, mostly an edge of absorption, by 0.35 eV on average and by up to 0.6.", "The remaining notes are on the crystal's structure and ground state.", "Tb is calculated as trivalent, with its 4f electrons held in the core, so their moment and levels are left out. Its PAW file is pslibrary's, regenerated with an added f projector that was set by agreement with VASP.", "The gap in r²SCAN+rVV10 is usually too narrow, but the 4f levels that are left out, above all Pr's and Tb's, can really lie inside a wide gap, and make the real one narrower still."], "structure": {"cell": {"a": 7.131, "b": 4.117, "c": 7.266, "beta": 109.08}, "sites": [["Na", "1a", 0, 0, 0], ["Na", "1e", 0.5, 0.5, 0], ["Tb", "1f", 0, 0.5, 0.5], ["Y", "1g", 0.5, 0, 0.5], ["Se", "2m", 0.245, 0, 0.7337], ["Se", "2n", 0.2561, 0.5, 0.2666]], "relaxed_in": "r²SCAN+rVV10", "starting_structure": "a calculated one from the Alexandria database"}, "values": {"refractive_index_at_long_wavelengths": 2.37, "electronic_permittivity": 5.6, "refractive_index_at_589_nm": 2.52, "refractive_index_at_589_nm_by_polarisation": {"perpendicular to the ab plane": 2.41, "along a": 2.58, "along b": 2.58}, "birefringence_at_long_wavelengths": 0.127, "birefringence_at_589_nm": 0.173, "abbe_number": null, "onset_of_direct_absorption_at_1_per_μm_eV": 3.56, "onset_above_band_gap_eV": 0.92, "onset_of_direct_absorption_at_10_per_μm_eV": 3.63, "direct_absorption_at_589_nm_per_μm": 0, "efficiency_of_an_ideal_solar_cell_0.5_μm_thick_by_direct_absorption_percent": 0.9}, "ground_state": {"method": "r²SCAN+rVV10", "program": "our DFT code", "energy_above_hull_meV_per_atom": 0, "magnetic_order_without_4f_moments": "none"}, "notes_on_the_results": {"notes": ["Every transition is moved up by 0.45 eV, which makes the least direct gap 2.63 eV, as in HSE06. That is also its band gap.", "The transition across r²SCAN+rVV10's least direct gap, at Γ, is forbidden or nearly so: its Kane energy 2|p|²/m is under 0.01 eV. The first transition at that point whose mean Kane energy is 1 eV or more lies 0.97 eV higher.", "Direct absorption that is under 1 per μm, but can still matter in a thick piece, begins at the least direct gap of 2.63 eV.", "The polarisations' onsets lie close together: their spread, from where one reaches 1 per μm to where all do, is 0.04 eV.", "Up to 10 eV, the mean ε₂, smoothed by 0.1 eV, has peaks of 12 at 4.0 eV and 9.6 at 6.5 eV.", "The mean index rises by 0.1389 from 656 to 486 nm, for an Abbe number of 11.0, which doesn't count, since the crystal absorbs at or near those wavelengths.", "Sunlight (AM1.5G) offers 4.7 mA/cm² above the band gap of 2.63 eV, of which a film 500 nm thick on a mirror, with no reflection at its front, absorbs 0.4. With only the radiative loss of a perfect absorber with that gap, a film's efficiency would be 0.9%."]}, "run_times": {"this_property": ["Our DFT code, HSE06 single point with band energies (8 atoms, 54 k-points, bands at 3 k-points): 2.0 min on 16 vCPUs (Intel Xeon).", "Our DFT code, r²SCAN+rVV10 single point with independent-particle optics (8 atoms, 80 k-points, 100 bands, k·p interpolation between the k-points): 96 s on 4 vCPUs (Intel Xeon).", "Our DFT code, r²SCAN+rVV10 single point with independent-particle optics (8 atoms, 80 k-points, 1 k-point for the optics, 25 empty bands): 31 s on 4 vCPUs (Intel Xeon).", "Together these used 41 vCPU-minutes."]}}